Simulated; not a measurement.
{"formula": "EuYbCd2Sn2", "space_group": "P3m1", "property": "relaxed structure and formation energy", "method": {"name": "r²SCAN", "program": "dft", "known_error": "On alloys and other crystals with few anions or none in our tests, it missed measured formation enthalpies by 0.05 eV per atom and volumes by 1.5% on average. Its competing phases and elements may have used any of our builds. Put on one zero, their energies agreed within 0.13 meV per atom in nine of ten, but about one magnetic run in fifty ended in another state."}, "notes": ["The hull is built from a list of measured and predicted phases of these elements, in the same method. Most of those were relaxed by a learned potential and then loosely by DFT, which in a few left the potential's cell as it was.", "The states at the Fermi level are averaged over about 0.1 eV.", "A label such as Cd1 counts that element's sites, in the structure's order.", "Our list of phases has no other structure of this formula, so none was compared.", "r²SCAN can choose the wrong magnetic order in a metal."], "values": {"formation_energy_eV_per_atom": -0.609, "energy_above_hull_meV_per_atom": 2, "cohesive_energy_eV_per_atom": 2.75, "band_gap_eV": 0.0, "states_at_fermi_level_per_eV_per_atom": 0.24, "unenhanced_sommerfeld_coefficient_mJ_per_K2_per_mol_of_atoms": 0.56, "density_g_per_cm3": 8.16, "volume_Å3_per_atom": 26.69, "magnetic_order": "antiferromagnetic", "kind_of_order_is_decided_in_this_method": true, "net_moment_μB_per_formula_unit": 0.0, "formation_energy_with_spin_orbit_eV_per_atom": -0.606, "band_gap_with_spin_orbit_eV": 0.0, "states_at_fermi_level_with_spin_orbit_per_eV_per_atom": null, "dimensions_of_bonding": 3, "is_polar": true, "nearest_neighbours_Å": {"Cd–Sn": 2.9, "Yb–Cd": 3.19, "Eu–Cd": 3.25}, "neighbours": {"Eu": "6 Cd (3 at 3.25 and 3 at 3.69 Å), 6 Sn (3 at 3.28 and 3 at 3.63 Å) and 2 Yb at 3.86 and 3.87 Å", "Yb": "6 Cd (3 at 3.19 and 3 at 3.62 Å), 6 Sn (3 at 3.24 and 3 at 3.57 Å) and 2 Eu at 3.86 and 3.87 Å", "Cd1": "4 Sn (3 at 2.91 and 1 at 3.09 Å), 3 Yb at 3.19 Å and 3 Eu at 3.69 Å", "Cd2": "4 Sn (3 at 2.90 and 1 at 3.28 Å), 3 Eu at 3.25 Å and 3 Yb at 3.62 Å", "Sn1": "4 Cd (3 at 2.90 and 1 at 3.09 Å), 3 Yb at 3.24 Å and 3 Eu at 3.63 Å", "Sn2": "4 Cd (3 at 2.91 and 1 at 3.28 Å), 3 Eu at 3.28 Å and 3 Yb at 3.57 Å"}, "lowest_mixture_of_other_formulas": [{"formula": "EuCdSn", "space_group": "P6_3mc", "share_of_atoms": 0.5, "formation_energy_eV_per_atom": -0.646, "structure_is_from": "the Materials Project"}, {"formula": "YbCdSn", "space_group": "P6_3mc", "share_of_atoms": 0.5, "formation_energy_eV_per_atom": -0.577, "structure_is_by_analogy": true}], "energy_above_that_mixture_meV_per_atom": 2}, "structure": {"cell": {"a": 4.889, "c": 7.735}, "sites": [["Eu", "1a", 0, 0, 0], ["Yb", "1a", 0, 0, 0.4992], ["Cd", "1b", "1/3", "2/3", 0.3068], ["Cd", "1c", "2/3", "1/3", 0.7924], ["Sn", "1b", "1/3", "2/3", 0.7058], ["Sn", "1c", "2/3", "1/3", 0.2159]], "relaxed_in": "r²SCAN", "before_relaxation": {"source": "a calculated one from the Open Quantum Materials Database", "space_group": "P3m1", "cell": {"a": 4.894, "c": 7.711}, "sites": [["Eu", "1a", 0, 0, 0], ["Yb", "1a", 0, 0, 0.4993], ["Cd", "1b", "1/3", "2/3", 0.3039], ["Cd", "1c", "2/3", "1/3", 0.8003], ["Sn", "1b", "1/3", "2/3", 0.7049], ["Sn", "1c", "2/3", "1/3", 0.2086]]}}, "notes_on_the_results": {"notes": ["DFT reaches this structure both by itself and after a learned potential has taken the relaxation's first steps. No distortion of lower symmetry was looked for, except any that an order of spins or orbitals brings, so the crystal may be unstable against one.", "The values with spin–orbit coupling rest on a further run, with no atom moved and the spins started along c. All the others leave it out. The states vary steeply with energy near the Fermi level, so their average can be far from the density at that level itself.", "The formation energy is relative to distorted bcc Eu (antiferromagnetic in r²SCAN), fcc Yb, hcp Cd and grey Sn.", "r²SCAN puts Eu's filled 4f levels too high, which narrows the gap of a compound of divalent Eu or closes it, and its volume can be 5% too small. r²SCAN binds trivalent Yb too weakly, by about 0.6 eV for each Yb atom beyond its usual error, and divalent YbCl₂ by 0.4, in our tests against measurement. It also puts Yb's filled 4f levels too high, which narrows the gap of a compound of divalent Yb or closes it. r²SCAN puts grey tin, the reference for Sn, about 0.1 eV per atom too far below white tin, the metal (against the real difference in Mehl et al., arXiv:2010.07168). So a metal's formation energy can be about 0.1 eV too high for each Sn atom, as our fit to measured intermetallics also finds, with a wide scatter. That changes its energy above the hull only where elemental Sn is a competing phase.", "Its electrons could fill whole bands, but these overlap the next by at least 0.78 eV."]}, "run_times": {"relaxation_and_ground_state": ["The learned potential PET-OMat, first guess at the structure, which DFT may not use (6 atoms): 7 s on 4 vCPUs (AMD EPYC).", "r²SCAN single point, 6 runs (spin-polarised): from 13 s (6 atoms, 75 k-points) to 73 s (6 atoms, 700 k-points) on 4 vCPUs (Intel Xeon), summing to 3.4 min.", "r²SCAN single point, 4 runs (spin-polarised): from 23 s (12 atoms, 144 k-points, light settings) to 43 s (12 atoms, 400 k-points) on 16 vCPUs (Intel Xeon), summing to 2.0 min.", "r²SCAN relaxation, 2 runs (6 atoms, 288 k-points, spin-polarised): 13 s (2 steps) and 26 s (7 steps) on 16 vCPUs (Intel Xeon).", "r²SCAN relaxation (6 atoms, 144 k-points, spin-polarised, 5 steps): 34 s on 4 vCPUs (Intel Xeon).", "r²SCAN single point with band energies (12 atoms, 400 k-points, bands at 116 k-points, spin-polarised): 85 s on 16 vCPUs (Intel Xeon).", "r²SCAN single point with density of states (12 atoms, 72 k-points, 576-point k-mesh for the density of states, spin-polarised): 29 s on 16 vCPUs (Intel Xeon).", "r²SCAN+SOC single point with density of states (12 atoms, 72 k-points, 576-point k-mesh for the density of states): 76 s on 16 vCPUs (Intel Xeon).", "Together these used 1.8 vCPU-hours."]}}